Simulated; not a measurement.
{"material": "amorphous La₀.₈Mg₀.₂O₁.₄ on GaN", "family": "amorphous insulators on GaN and silicon carbide", "design": {"channel": "GaN", "host": "La", "guest": "Mg", "share": 0.2, "nitrogen": 0}, "what": "one cell of amorphous La₀.₈Mg₀.₂O₁.₄", "formula": "La32Mg8O56", "method": "Quenched from the melt with the learned potential PET-MAD, which also gave the vibrations, and relaxed with its cell in r²SCAN (our DFT code). The gap with vibrations is from one snapshot, so its difference from the gap at rest is noisy. A gap is at Γ. It passes over one filled level for every 20 anions, and up to as many empty ones that are spread over fewer than ten atoms. The optical permittivity is from r²SCAN in VASP.", "check_against_measurements": {"summary": "Barriers for holes were compared with 18 photoemission values from three groups, mostly of simple oxides on GaN. A change of insulator within one group's values was 0.63 eV off, against 1.03 eV for predicting no change, but among the metal oxides alone it was hardly better than predicting no change. Barriers for electrons failed the same check (1.6 eV off, no better than no change), and oxynitrides, the interface's own dipole and the other properties are unchecked.", "properties": {"barrier for holes": {"bar": "missed, with an error in a change of 0.63 eV, where 0.5 was allowed and predicting no change gives 1.03", "least_change_taken_as_resolved": "0.65 eV"}}, "failed": {"barrier for electrons": "an error in a change of 1.63 eV, against a bar of 0.50 and 1.60 for predicting no change"}}, "known_limit": "Against 12 measured cases on GaN and SiC, ten of this method's conduction edges were within about 0.8 eV, as often high as low. MgO's was about 3 eV too low, and that of an oxide of Al and Ti 1.5 eV too high. So a change in the barrier for electrons between insulators was no better than predicting none.", "caveats": ["By our own rule, a cell is partly crystallised if its cations' strongest Bragg peak is over half a perfect crystal's. Glassy ones have 0.15 to 0.4 of it, and some lie between.", "The hybrid's gaps of these glasses can miss those of real films by about 2 eV either way. Silica's is 9.9 eV against a measured 8.9 (Afanas'ev and Stesmans, 2000), and MgO's barriers on GaN are 2.3 eV for holes and 0.1 for electrons, against a measured 1.2 and 2.8 (Supardan and colleagues, 2019)."], "quench_ps": 13.8, "partly_crystallised": false, "density_g_cm3": 5.425, "optical_permittivity_zz": 3.814, "gap_ev": {"r2scan": 3.465, "hse06": 4.447, "dielectric_dependent_pbe0": 5.286, "dielectric_dependent_pbe0_with_vibrations": 5.199}, "cations": {"La": {"anions_around": 5.906, "median_bond_angstrom": 2.441}, "Mg": {"anions_around": 4.0, "median_bond_angstrom": 1.974}}, "largest_force_left_ev_angstrom": 0.013, "structure_from_learned_potential": {"lattice_angstrom": [[11.817, 0.0, 0.0], [0.0, 11.817, 0.0], [0.0, 0.0, 11.817]], "sites_fractional": [["O", 0.564, 0.4018, 0.8042], ["O", 0.2351, 0.9809, 0.1741], ["La", 0.8518, 0.5166, 0.6606], ["La", 0.0801, 0.6223, 0.1305], ["O", 0.2957, 0.5553, 0.7302], ["Mg", 0.4451, 0.4524, 0.3854], ["Mg", 0.9016, 0.6598, 0.9215], ["O", 0.4043, 0.2153, 0.8282], ["La", 0.9027, 0.104, 0.8932], ["La", 0.1288, 0.9016, 0.0119], ["O", 0.2269, 0.7676, 0.3551], ["La", 0.4733, 0.6212, 0.6083], ["O", 0.5508, 0.7231, 0.4633], ["La", 0.5876, 0.8729, 0.3227], ["Mg", 0.9413, 0.2641, 0.5885], ["O", 0.4549, 0.6375, 0.9294], ["La", 0.8642, 0.0181, 0.5137], ["O", 0.8856, 0.9571, 0.7199], ["O", 0.5517, 0.5176, 0.2746], ["O", 0.2664, 0.2931, 0.63], ["La", 0.2858, 0.8582, 0.5135], ["O", 0.4117, 0.4311, 0.0697], ["Mg", 0.7415, 0.6095, 0.1425], ["La", 0.4618, 0.3139, 0.6583], ["La", 0.1184, 0.658, 0.7797], ["O", 0.2517, 0.7463, 0.073], ["La", 0.6899, 0.289, 0.4754], ["O", 0.7181, 0.199, 0.9176], ["O", 0.2599, 0.5416, 0.2103], ["O", 0.5138, 0.9596, 0.8273], ["Mg", 0.2368, 0.6056, 0.3571], ["O", 0.9167, 0.6873, 0.7603], ["La", 0.7673, 0.7993, 0.6762], ["La", 0.7732, 0.1186, 0.2253], ["La", 0.3973, 0.1199, 0.2763], ["Mg", 0.058, 0.4074, 0.8683], ["O", 0.4257, 0.9798, 0.4303], ["La", 0.9551, 0.4053, 0.3327], ["O", 0.0744, 0.9643, 0.4669], ["O", 0.6765, 0.969, 0.152], ["La", 0.0823, 0.9419, 0.6973], ["La", 0.6923, 0.6052, 0.4057], ["La", 0.8407, 0.8468, 0.1328], ["La", 0.0651, 0.0181, 0.2646], ["O", 0.3367, 0.5443, 0.4695], ["O", 0.0251, 0.5469, 0.9518], ["O", 0.0962, 0.0431, 0.8728], ["O", 0.8921, 0.5626, 0.191], ["O", 0.8632, 0.1957, 0.4446], ["O", 0.9918, 0.7731, 0.9988], ["O", 0.8598, 0.9698, 0.3264], ["O", 0.8096, 0.4553, 0.4632], ["O", 0.124, 0.7549, 0.6013], ["O", 0.7127, 0.7302, 0.2531], ["La", 0.374, 0.4433, 0.8845], ["La", 0.1757, 0.162, 0.505], ["O", 0.1996, 0.83, 0.8336], ["O", 0.8057, 0.4677, 0.8526], ["La", 0.5118, 0.9958, 0.6222], ["O", 0.8006, 0.3137, 0.6606], ["O", 0.9388, 0.0296, 0.0865], ["O", 0.8402, 0.7134, 0.5178], ["O", 0.0259, 0.8177, 0.2286], ["Mg", 0.2877, 0.8324, 0.2147], ["Mg", 0.7226, 0.3255, 0.8077], ["O", 0.0346, 0.1414, 0.6475], ["O", 0.2612, 0.0283, 0.6388], ["O", 0.4127, 0.803, 0.6638], ["O", 0.0818, 0.5645, 0.4011], ["O", 0.9695, 0.276, 0.9111], ["O", 0.4486, 0.8048, 0.2163], ["O", 0.6092, 0.1863, 0.3141], ["O", 0.5492, 0.4384, 0.5172], ["O", 0.396, 0.32, 0.301], ["O", 0.0606, 0.3292, 0.4916], ["La", 0.425, 0.6256, 0.135], ["La", 0.2116, 0.1874, 0.8021], ["O", 0.5715, 0.1784, 0.5984], ["O", 0.6835, 0.9392, 0.5517], ["O", 0.2075, 0.3511, 0.9174], ["La", 0.8745, 0.399, 0.0468], ["O", 0.0607, 0.4006, 0.1628], ["La", 0.5382, 0.1177, 0.9414], ["La", 0.0134, 0.7513, 0.422], ["La", 0.5712, 0.3477, 0.1699], ["La", 0.3909, 0.8103, 0.8583], ["O", 0.0429, 0.4708, 0.713], ["O", 0.1971, 0.1737, 0.3065], ["O", 0.6629, 0.6305, 0.695], ["O", 0.6792, 0.4786, 0.0645], ["La", 0.6441, 0.5747, 0.8913], ["O", 0.4563, 0.1821, 0.1021], ["O", 0.8053, 0.3135, 0.2081], ["La", 0.1782, 0.4655, 0.5698], ["La", 0.2455, 0.3463, 0.1608], ["O", 0.7613, 0.6983, 0.0001]]}, "structure_after_r2scan": {"lattice_angstrom": [[11.564, -0.166, -0.292], [-0.166, 12.251, 0.107], [-0.292, 0.107, 11.971]], "sites_fractional": [["O", 0.563, 0.4073, 0.8066], ["O", 0.2495, 0.9776, 0.1801], ["La", 0.8469, 0.517, 0.6588], ["La", 0.0743, 0.6442, 0.1391], ["O", 0.3015, 0.5697, 0.725], ["Mg", 0.435, 0.4353, 0.3859], ["Mg", 0.9093, 0.6711, 0.9208], ["O", 0.3868, 0.221, 0.8522], ["La", 0.8973, 0.1101, 0.9299], ["La", 0.1437, 0.9078, 0.0068], ["O", 0.2262, 0.7612, 0.3525], ["La", 0.4781, 0.6075, 0.5976], ["O", 0.5783, 0.7054, 0.4667], ["La", 0.5969, 0.8592, 0.3494], ["Mg", 0.9399, 0.2606, 0.595], ["O", 0.4581, 0.6413, 0.9333], ["La", 0.8545, 0.0155, 0.4893], ["O", 0.8932, 0.9349, 0.6686], ["O", 0.539, 0.5112, 0.2807], ["O", 0.2603, 0.3029, 0.647], ["La", 0.2823, 0.8606, 0.5093], ["O", 0.4058, 0.4391, 0.0669], ["Mg", 0.7537, 0.6189, 0.1342], ["La", 0.4593, 0.2959, 0.6816], ["La", 0.1202, 0.67, 0.7696], ["O", 0.2476, 0.7491, 0.0879], ["La", 0.6807, 0.2822, 0.4885], ["O", 0.7234, 0.2183, 0.918], ["O", 0.2492, 0.5428, 0.21], ["O", 0.5169, 0.9592, 0.8158], ["Mg", 0.2338, 0.6027, 0.3576], ["O", 0.9177, 0.6881, 0.76], ["La", 0.763, 0.7872, 0.6522], ["La", 0.7238, 0.1246, 0.212], ["La", 0.4021, 0.115, 0.2796], ["Mg", 0.0391, 0.4272, 0.8768], ["O", 0.4289, 0.9626, 0.4169], ["La", 0.9487, 0.403, 0.3408], ["O", 0.0587, 0.9652, 0.4625], ["O", 0.7289, 0.017, 0.042], ["La", 0.0867, 0.9561, 0.6964], ["La", 0.7023, 0.5949, 0.3802], ["La", 0.8355, 0.8621, 0.1204], ["La", 0.0785, 0.0105, 0.265], ["O", 0.3343, 0.5322, 0.4652], ["O", 0.02, 0.5554, 0.9717], ["O", 0.0912, 0.048, 0.8729], ["O", 0.8888, 0.5529, 0.2062], ["O", 0.8587, 0.1968, 0.4574], ["O", 0.9966, 0.7852, 0.0031], ["O", 0.7922, 0.9654, 0.3021], ["O", 0.7997, 0.4482, 0.4612], ["O", 0.1251, 0.7619, 0.6001], ["O", 0.7152, 0.7308, 0.239], ["La", 0.3715, 0.4542, 0.8805], ["La", 0.1768, 0.1708, 0.513], ["O", 0.2092, 0.8382, 0.8318], ["O", 0.8141, 0.4684, 0.8579], ["La", 0.5124, 0.9978, 0.6157], ["O", 0.8053, 0.3217, 0.6646], ["O", 0.9779, 0.0218, 0.091], ["O", 0.8407, 0.6918, 0.5128], ["O", 0.0053, 0.8165, 0.2399], ["Mg", 0.3012, 0.8329, 0.2235], ["Mg", 0.7287, 0.3337, 0.8073], ["O", 0.0454, 0.1487, 0.6567], ["O", 0.2773, 0.0266, 0.6138], ["O", 0.4262, 0.7958, 0.6456], ["O", 0.078, 0.5643, 0.4088], ["O", 0.979, 0.2777, 0.9206], ["O", 0.4608, 0.7966, 0.2204], ["O", 0.5985, 0.1571, 0.3512], ["O", 0.5303, 0.4105, 0.5267], ["O", 0.393, 0.3135, 0.2822], ["O", 0.0581, 0.3325, 0.4991], ["La", 0.4216, 0.6317, 0.1344], ["La", 0.1838, 0.2141, 0.8215], ["O", 0.581, 0.1718, 0.627], ["O", 0.6744, 0.9289, 0.5361], ["O", 0.1988, 0.3774, 0.9262], ["La", 0.8694, 0.399, 0.0569], ["O", 0.042, 0.375, 0.1748], ["La", 0.5617, 0.1088, 0.9397], ["La", 0.0101, 0.7444, 0.4246], ["La", 0.5635, 0.3608, 0.1656], ["La", 0.4051, 0.8041, 0.8342], ["O", 0.0437, 0.4852, 0.7202], ["O", 0.204, 0.1538, 0.3249], ["O", 0.6636, 0.6207, 0.6979], ["O", 0.6776, 0.4893, 0.0682], ["La", 0.649, 0.5742, 0.8904], ["O", 0.5263, 0.1576, 0.1217], ["O", 0.7802, 0.3079, 0.2065], ["La", 0.1768, 0.4682, 0.5774], ["La", 0.2321, 0.3633, 0.1496], ["O", 0.7683, 0.7014, 0.995]]}, "run_times": ["r²SCAN and HSE06 on the channel's crystal in our DFT code (4 atoms): 11 s on 16 vCPUs (Intel Xeon).", "melt, quench and vibrations of the glass with PET-MAD, 6 runs (96 atoms): 672 to 782 s each on 4 vCPUs (Intel Xeon).", "r²SCAN relaxation of the glass in our DFT code, 6 runs (96 atoms): 94 to 1,003 s each on 16 vCPUs (AMD EPYC).", "levels of the glass in our DFT code, once with HSE06 and twice with dielectric-dependent PBE0, 6 runs (96 atoms): 298 to 543 s each on 16 vCPUs (AMD EPYC, Intel Xeon).", "melt and quench of the insulator on the channel with PET-MAD, 10 runs (273 atoms): 1,064 to 3,438 s each on 16 vCPUs (AMD EPYC).", "r²SCAN relaxation of the stack in our DFT code, 10 runs (363 atoms): 436 to 802 s each on 16 vCPUs (AMD EPYC, Intel Xeon)."]}